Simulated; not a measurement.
{"formula": "CsTlPdBr4", "space_group": "Pmmm", "property": "electric field gradients and quadrupole couplings", "method": {"name": "r²SCAN+rVV10", "program": "dft", "known_error": "In our tests on 74 crystals, 83 quadrupole couplings of various elements lay typically 10% from the measured ones, and within 25% four times in five, though small ones can be far off."}, "notes": ["The gradients are for atoms at rest. Vzz is the tensor's principal value of largest size. A coupling is the size of eQVzz/h, for the isotope's tabulated quadrupole moment Q (Stone, IAEA, INDC(NDS)-0833, 2021).", "Spin–orbit coupling is left out, which can move the gradients at and beside Tl. In our tests it moved some heavy elements' by next to nothing, and Bi's in Bi₂Se₃ by over half.", "We haven't compared a gradient at Tl with measurement, so the known error doesn't cover it.", "The remaining notes are on the crystal's structure and ground state.", "In our tests on compounds of Rh, Ir, Pd, Pt or Au with oxygen or a halogen, the gap in r²SCAN+rVV10 was typically 30 to 50% narrower than HSE06's, which may itself be too wide."], "caution": "Some of these results are doubtful; see the notes after them.", "structure": {"cell": {"a": 4.473, "b": 7.353, "c": 7.883}, "sites": [["Cs", "1a", 0, 0, 0], ["Tl", "1g", 0, 0.5, 0.5], ["Pd", "1d", 0.5, 0, 0.5], ["Br", "4v", 0.5, 0.2386, 0.282]], "relaxed_in": "r²SCAN+rVV10", "starting_structure": "a calculated one from the Open Quantum Materials Database"}, "values": {"sites": {"Cs": {"Vzz_1e21_V_per_m2": 2.96, "asymmetry": 0.91, "isotope": "133Cs", "quadrupole_coupling_size_MHz": 0.245, "highest_NQR_line_MHz": 0.048}, "Tl": {"Vzz_1e21_V_per_m2": -4.39, "asymmetry": 0.44}, "Pd": {"Vzz_1e21_V_per_m2": null}, "Br": {"Vzz_1e21_V_per_m2": 35.2, "asymmetry": 0.15, "Vzz_axis": "towards a neighbouring Pd", "isotope": "79Br", "quadrupole_coupling_size_MHz": 263, "highest_NQR_line_MHz": 132}}}, "ground_state": {"method": "r²SCAN+rVV10", "program": "dft", "energy_above_hull_meV_per_atom": 36, "magnetic_order": "none"}, "notes_on_the_results": {"notes": ["In 10²¹ V/m², Vzz comes out as −18.7 (asymmetry 0.02) at Pd. That isn't given as a value, since it's what is left of large parts that cancel, on which our codes have disagreed.", "Among the atoms of Br, Vzz lies along 2 different directions.", "By Löwdin's projections, Br's p orbital along the axis of Vzz holds 1.60 electrons, and the two across it 1.85 each on average. These counts move charge from anions to cations, so they compare only between sites with like neighbours, and to about 0.03 electron. In our tests such counts followed large changes of a gradient, but not always those of about 10%.", "Where the asymmetry is near 1, Vzz's sign and axis say little."]}, "run_times": {"this_property": ["r²SCAN+rVV10 single point with electric field gradients (7 atoms, 160 k-points): 28 s on 4 vCPUs (Intel Xeon).", "r²SCAN+rVV10 single point (7 atoms, 160 k-points): 27 s on 4 vCPUs (Intel Xeon).", "Together these used 3.7 vCPU-minutes."]}}